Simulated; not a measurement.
{"series": "XPS lines: the O vacancy in a stack of Si₄O₅N₂ on Si(001), by its depth at interface 1, Si(001) under Si₄O₅N₂", "what_changes": "its depth. The atom with the hole differs too, as each member says", "about": "These values are gathered from the members' own records, and the series may have further members that aren't given here. A pair of members is compared in the methods that have both. The methods disagree on it if two put it in opposite orders, each by more than any stated margin, and it's otherwise too close to tell if one is within that margin. Signs are counted likewise. A percentage is null where the mean size is within the margin. Agreement between methods doesn't show that they're right.", "quantities": [{"quantity": "the change that the defect makes in an atom's O 1s binding energy, in eV, with the defect in charge 0", "methods_and_checks": ["XPS binding energies by ΔSCF in VASP 6.6.1, with plane waves to 420 eV and PAW potentials, in the screened hybrid HSE06, the meta-GGA r²SCAN and the GGA PBEsol, each self-consistent. A binding energy is the total energy with one core electron taken from one atom, less the ground state's, with the atoms held. The valence electrons relax about the hole. The hole is spherical and has no spin, and the other core electrons are frozen, so there are no multiplets, spin–orbit splittings, satellites or widths. The structures were relaxed beforehand in our DFT code's HSE06. The runs have the one k-point (¼, ¼, ¼). The electron leaves the cell, and the hole's periodic images are removed by this study's own solution of Komsa and Pasquarello's model, with the layers' calculated optical permittivities. That leaves a lone hole at its nearest interface, with the thick layer on each side going on for ever, and with any layer of under 8.5 Å between them as it is. No layer has free carriers. The defect has the lowest form that a search found near its site, from starts that were built by rule or proposed by learned potentials. It's named as it was built, and its bonds show what it became. Only a few of the added and near atoms have a hole. Most near ones were picked for a bond to an added atom or for the largest change of their potential in our DFT code, so they aren't typical. Each charge has the spin that a search for lower electronic states found in our DFT code, and keeps it with the hole. Of the charges that stayed at the defect, those given are up to three that HSE06 has lowest as the Fermi level crosses the gap of Si, with the one at its top, and the neutral one of a bare O vacancy. None under −4 was tried, and those over +4 only for some impurities and added protons. The defect's own images are removed by that model too, with static permittivities, and its cell is lined up with the clean stack at the far atoms. Each binding energy is calculated as a difference from the same line in a gas, and put on an absolute scale by the measured O 1s at 539.9 eV in H₂O (as given in Huang, J. Chem. Theory Comput., 20, 7990, 2024). A shift uses no measured value. The valence edge of Si is its bulk's, at the layer's middle in the clean stack, in each functional's own bands, and a crystal's includes spin–orbit coupling. Its distance from this cell's last filled level is our DFT code's, with r²SCAN's for PBEsol. A measurement from the Fermi level is higher by that level's height over the edge. Against measurements, this study's HSE06 values (r²SCAN's at metals) were off on average by 0.32 eV (28.4%) in 55 shifts of atoms at interfaces or defects (with the right sign in 50 of the 51 of 0.3 eV or more), 0.33 eV (12.1%) in 16 shifts between layers (with the right sign in 16 of the 16 of 0.3 eV or more) and 0.42 eV (42% of a typical shift of 1 eV) in 38 lines counted from another element's or from a metal's Fermi level. Our marks are 25% with nine right signs in ten for each of the first two groups, and 0.5 eV for the third. By those, the first misses. Without GeO₂'s values, whose miss led us to change Ge's PAW file, the first group was 0.29 eV (26.6%) off, and the first misses. 49 more measured values have no calculated one. A measured peak's assignment to a bonding is itself often inferred, and some were measured on another shell, as Ga's and Ge's 3d. Of the shifts in the first two groups, O's 12 were 0.50 eV (32.1%) off. As a test of the frozen core, HSE06's shifts between gas molecules were set against all-electron ΔSCF in PySCF: O 1s was, on average over 15 shifts, 0.02 eV (1%) off. Each value is one atom's, in one small model, and atoms of one bonding differ by a few tenths of an eV in a glass. The core is frozen but for the hole."], "members": [{"member": "a vacancy of O (built at O227), 4.2 Å into the amorphous Si₄O₅N₂ from interface 1: O235, 2.8 Å from the defect's centre, with bonds to two Si", "HSE06": 0.04, "r²SCAN": 0.04, "PBEsol": 0.04}, {"member": "a vacancy of O (built at O212), 4.7 Å into the amorphous Si₄O₅N₂ from interface 1: O187, 4.9 Å from the defect's centre, with bonds to two Si", "HSE06": -0.08, "r²SCAN": -0.08, "PBEsol": -0.08}], "agreement": {"margin": 0.1, "all methods": {"on_each_member's_sign": {"agree": 0, "disagree": 0, "too_close_to_tell": 2}, "on_each_pair's_order": {"agree": 1, "disagree": 0}}, "r²SCAN against HSE06": {"on_each_member's_sign": {"agree": 0, "disagree": 0, "too_close_to_tell": 2}, "on_each_pair's_order": {"agree": 1, "disagree": 0}, "mean_difference": 0.0, "mean_absolute_difference_as_percent_of_the_mean_size": null, "mean_absolute_difference_in_changes_between_members_as_percent_of_their_mean_size": 0.0}, "PBEsol against HSE06": {"on_each_member's_sign": {"agree": 0, "disagree": 0, "too_close_to_tell": 2}, "on_each_pair's_order": {"agree": 1, "disagree": 0}, "mean_difference": 0.0, "mean_absolute_difference_as_percent_of_the_mean_size": null, "mean_absolute_difference_in_changes_between_members_as_percent_of_their_mean_size": 0.0}}}, {"quantity": "the change that the defect makes in an atom's Si 2p binding energy, in eV, with the defect in charge 0", "methods_and_checks": ["XPS binding energies by ΔSCF in VASP 6.6.1, with plane waves to 420 eV and PAW potentials, in the screened hybrid HSE06, the meta-GGA r²SCAN and the GGA PBEsol, each self-consistent. A binding energy is the total energy with one core electron taken from one atom, less the ground state's, with the atoms held. The valence electrons relax about the hole. The hole is spherical and has no spin, and the other core electrons are frozen, so there are no multiplets, spin–orbit splittings, satellites or widths. The structures were relaxed beforehand in our DFT code's HSE06. The runs have the one k-point (¼, ¼, ¼). The electron leaves the cell, and the hole's periodic images are removed by this study's own solution of Komsa and Pasquarello's model, with the layers' calculated optical permittivities. That leaves a lone hole at its nearest interface, with the thick layer on each side going on for ever, and with any layer of under 8.5 Å between them as it is. No layer has free carriers. The defect has the lowest form that a search found near its site, from starts that were built by rule or proposed by learned potentials. It's named as it was built, and its bonds show what it became. Only a few of the added and near atoms have a hole. Most near ones were picked for a bond to an added atom or for the largest change of their potential in our DFT code, so they aren't typical. Each charge has the spin that a search for lower electronic states found in our DFT code, and keeps it with the hole. Of the charges that stayed at the defect, those given are up to three that HSE06 has lowest as the Fermi level crosses the gap of Si, with the one at its top, and the neutral one of a bare O vacancy. None under −4 was tried, and those over +4 only for some impurities and added protons. The defect's own images are removed by that model too, with static permittivities, and its cell is lined up with the clean stack at the far atoms. Each binding energy is calculated as a difference from the same line in a gas, and put on an absolute scale by the measured Si 2p at 107.3 eV in SiH₄ (as given in Ozaki, arXiv:1607.05544, 2016). A shift uses no measured value. The valence edge of Si is its bulk's, at the layer's middle in the clean stack, in each functional's own bands, and a crystal's includes spin–orbit coupling. Its distance from this cell's last filled level is our DFT code's, with r²SCAN's for PBEsol. A measurement from the Fermi level is higher by that level's height over the edge. Against measurements, this study's HSE06 values (r²SCAN's at metals) were off on average by 0.32 eV (28.4%) in 55 shifts of atoms at interfaces or defects (with the right sign in 50 of the 51 of 0.3 eV or more), 0.33 eV (12.1%) in 16 shifts between layers (with the right sign in 16 of the 16 of 0.3 eV or more) and 0.42 eV (42% of a typical shift of 1 eV) in 38 lines counted from another element's or from a metal's Fermi level. Our marks are 25% with nine right signs in ten for each of the first two groups, and 0.5 eV for the third. By those, the first misses. Without GeO₂'s values, whose miss led us to change Ge's PAW file, the first group was 0.29 eV (26.6%) off, and the first misses. 49 more measured values have no calculated one. A measured peak's assignment to a bonding is itself often inferred, and some were measured on another shell, as Ga's and Ge's 3d. Of the shifts in the first two groups, Si's 36 were 0.20 eV (10.8%) off. As a test of the frozen core, HSE06's shifts between gas molecules were set against all-electron ΔSCF in PySCF: Si 2p was, on average over 5 shifts, 0.26 eV (12%) too large. Each value is one atom's, in one small model, and atoms of one bonding differ by a few tenths of an eV in a glass. The core is frozen but for the hole."], "members": [{"member": "a vacancy of O (built at O227), 4.2 Å into the amorphous Si₄O₅N₂ from interface 1: Si154, 1.3 Å from the defect's centre, with bonds to three O and one Si", "HSE06": -0.58, "r²SCAN": -0.64, "PBEsol": -0.56}, {"member": "a vacancy of O (built at O227), 4.2 Å into the amorphous Si₄O₅N₂ from interface 1: Si179, 1.4 Å from the defect's centre, with bonds to two N, one O and one Si", "HSE06": -0.37, "r²SCAN": -0.43, "PBEsol": -0.35}, {"member": "a vacancy of O (built at O212), 4.7 Å into the amorphous Si₄O₅N₂ from interface 1: Si155, 1.4 Å from the defect's centre, with bonds to two O and one N", "HSE06": -0.77}, {"member": "a vacancy of O (built at O212), 4.7 Å into the amorphous Si₄O₅N₂ from interface 1: Si171, 1.4 Å from the defect's centre, with bonds to two O and one N", "HSE06": -0.79, "r²SCAN": -0.83}], "agreement": {"margin": 0.1, "all methods": {"on_each_member's_sign": {"agree": 3, "disagree": 0}, "on_each_pair's_order": {"agree": 3, "disagree": 0}}, "r²SCAN against HSE06": {"on_each_member's_sign": {"agree": 3, "disagree": 0}, "on_each_pair's_order": {"agree": 3, "disagree": 0}, "mean_difference": -0.0533, "mean_absolute_difference_as_percent_of_the_mean_size": 9.2, "mean_absolute_difference_in_changes_between_members_as_percent_of_their_mean_size": 4.8}, "PBEsol against HSE06": {"on_each_member's_sign": {"agree": 2, "disagree": 0}, "on_each_pair's_order": {"agree": 1, "disagree": 0}, "mean_difference": 0.02, "mean_absolute_difference_as_percent_of_the_mean_size": 4.2, "mean_absolute_difference_in_changes_between_members_as_percent_of_their_mean_size": 0.0}}}]}